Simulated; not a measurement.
{"formula": "Ni2Sc2O7", "space_group": "Fd-3m", "property": "point defect", "of": {"defect": "Ni vacancy"}, "method": {"name": "HSE06 supercell at one k-point, with the atoms held where r²SCAN left them after a search in PBEsol, and corrected for its size", "program": "VASP 6.6.1, with our DFT code for the band gap and the permittivities, and pydefect 0.10.1 for the correction"}, "notes": ["At a charge of −2 or above, the vacancy's holes can bond the anions around it in many ways. So further starting structures brought those anions together, or moved one towards the empty site. The most promising new structures, if any, were also relaxed in r²SCAN, and count where it finds them clearly lower. A still lower one isn't ruled out.", "Only the nearest neighbours are listed, so longer bonds may be left out. The host's Ni may turn high-spin beside a defect, which wasn't sought, so lower states may have been missed."], "caution": "Some of these results are doubtful; see the notes after them.", "values": {"host_band_gap_eV": 2.0, "stable_charges": null, "transition_levels": [{"charges": "+4/+3", "above_valence_band_eV": 0.52, "below_conduction_band_eV": 1.48}, {"charges": "+3/+1", "above_valence_band_eV": null, "below_conduction_band_eV": null}, {"charges": "+1/-1", "above_valence_band_eV": null, "below_conduction_band_eV": null}]}, "structure": {"origin_choice": 2, "cell": {"a": 9.449}, "sites": [["Ni", "16c", 0, 0, 0], ["Sc", "16d", 0.5, 0.5, 0.5], ["O", "8b", 0.375, 0.375, 0.375], ["O", "48f", 0.335, 0.125, 0.125]], "relaxed_in": "r²SCAN", "starting_structure": "a guess, made by putting other elements into another crystal's structure, and relaxing or resizing it with learned potentials"}, "ground_state": {"method": "r²SCAN", "program": "our DFT code", "energy_above_hull_meV_per_atom": 0, "magnetic_order": "none"}, "notes_on_the_results": {"notes": ["Charges from +4 to −4 were calculated, in a supercell of 88 atoms whose images lie 9.4 Å apart. There, at one mean-value k-point, away from Γ, VASP relaxed 68 defect structures with PBEsol, and then, with r²SCAN, the best at each charge that the defect held. A relaxation stops, often at its first step in the second functional, once it is predicted to gain under 4 meV more in the first or 8 meV in the second, and that gain is counted. One that runs out of steps may have up to 50 meV left. The size correction (after Kumagai and Oba) uses a static permittivity of 22.", "VASP then ran HSE06 on ten of the defect's structures and on the perfect cell, with the atoms held. Those are the states that were stable in r²SCAN or might become so, and the hybrid hasn't tested any other charge. The valence-band top is the perfect cell's highest level, moved by r²SCAN's step from its k-point to the true top, and the gap of 2.0 eV is HSE06's by our DFT code.", "The study in r²SCAN has these doubts. The closed shell at a charge of +2 came out unstable beside a stable open one, from whose structure it wasn't started. So a lower form or spin of it may have been missed, and its energy and levels aren't settled. That charge may be the lowest in mid-gap, so the energy there isn't settled. The hybrid ran only on its structures, so a level beside a charge of +2 isn't settled here either.", "At a charge of 0 it was run only without spin, between two states that have spin. So a lower state there may have been missed, and the level that skips it isn't settled.", "As the Fermi level rises through the gap, the defect's charge seems to go from +4 to +3, then +1, then −1. (+4/+3) lies 0.52 eV above the valence-band top and 1.48 eV below the conduction-band bottom. (+3/+1) isn't settled, and came out 0.86 eV above the valence-band top and 1.14 eV below the conduction-band bottom. It takes more than one electron at once (negative U), and there the charge +2 lies 0.71 eV higher. (+1/−1) isn't settled, and came out 0.91 eV above the valence-band top and 1.09 eV below the conduction-band bottom. It takes more than one electron at once, but there the charge 0 lies 0.03 eV higher, so near that a negative U isn't shown.", "Counting from the valence-band top, the study from r²SCAN's energies, in the same gap, has (+4/+3) at 0.70 eV; (+3/+1) at 0.78 eV; (+1/0) at 1.01 eV; (0/−1) at 1.34 eV. Not all of that study's levels are settled.", "At a charge of −1, with one unpaired electron and 69% of the atoms' spin on one Ni, one O atom nearby moves 1.6 Å towards the site, and then has 2 O at 1.41 Å. At a charge of +1, with one unpaired electron and 68% of the atoms' spin on one O, one O atom nearby moves 1.5 Å, and then has 2 O at 1.40 Å. At a charge of +3, with one unpaired electron and 82% of the atoms' spin on five O, one O atom nearby moves 1.4 Å, and then has 1 O at 1.30 Å, while one other O atom moves 1.3 Å, and 4 atoms have between them formed 2 O–O bonds of 1.30 Å. At a charge of +4, one O atom nearby moves 1.4 Å, and then has 1 O at 1.33 Å, while 2 other O atoms move 1.2 to 1.4 Å, and 6 atoms have between them formed 3 O–O bonds of 1.33 Å.", "At a charge of 0, HSE06 leaves a force of 1.1 eV/Å, net of any in the perfect cell, on an atom of a localised state that misses being stable by 0.03 eV, so that state might gain up to some tenths of an eV by relaxing.", "In r²SCAN another spin lay about as low at a charge of +3. The hybrid wasn't run with that spin, so such a charge may be more stable than it seems here.", "The remaining notes are on the crystal's structure and ground state.", "At its size, the gap in r²SCAN is typically 20 to 40% too narrow, by our tests, and can be under half the real one."], "on_the_method": {"known_error": "This sort of defect wasn't checked systematically, but donors' levels deeper than 0.1 eV were 0.3 eV from measured ones on average, and anion vacancies' 0.5 eV."}}, "run_times": {"this_property": ["Our DFT code, r²SCAN single point (22 atoms, 4×4×4 k-mesh): 8 s on 4 vCPUs (Intel Xeon).", "Our DFT code, HSE06 single point (22 atoms, 4×4×4 k-mesh): 49 s on 16 vCPUs (Intel Xeon).", "Our DFT code, r²SCAN single point with band energies (22 atoms, 5×5×5 k-mesh, bands at 4 k-points): 10 s on 4 vCPUs (Intel Xeon).", "Our DFT code, r²SCAN DFPT Γ-point phonons, permittivity and Born charges with their ground state (22 atoms, 5×5×5 k-mesh, further k-points of its own for the field's response): 97 s on 16 vCPUs (Intel Xeon).", "pydefect, finite-size charge corrections, 84 runs: 2 to 7 s each on 4 vCPUs, summing to 3.6 min.", "Its runs, timed or not, include those on the perfect crystal, and the semilocal search for the defect's structures."]}}